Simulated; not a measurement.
{"formula": "LaYAg2Sb4", "space_group": "P4mm", "property": "optical response and colour of a metal", "method": {"name": "r²SCAN+rVV10", "program": "dft", "known_error": "In our tests on 21 metals, its reflectance near 633 nm missed the measured one by 4 percentage points in the median, but by 19 to 28 in copper, TiN and AuAl₂, and in an earlier test by 38 in VN."}, "notes": ["The spectrum is that of independent particles, without local fields or spin–orbit coupling. The free electrons' damping isn't calculated, but taken as 0.1 eV. The transitions between bands are smeared by 0.1 eV, and their lifetimes, which would smooth peaks and dips, are left out.", "A reflectance is a flat surface's at normal incidence, and the colour is that of its mirror reflection in daylight. They and ε are means over polarisations. The film is free-standing and has that mean ε, and the sunlight is AM1.5G. The sphere is far smaller than the wavelength, and a value for a range is a mean over photon energy. The dip is the lowest clear local minimum from 390 to 750 nm, and its place is only rough.", "r²SCAN+rVV10 puts the filled d bands of Ag too high, so any transitions from them begin too low, in a true metal by some tenths of an eV. r²SCAN+rVV10 misplaces the f levels of La, so the transitions from or to them are unreliable.", "The lowest plasmon is taken as the first energy at which ε₁ rises through zero with an ε₂ under 2, or under 5 if that zero is sharp. The strongest peak of energy loss can lie far higher. Over 8 eV ε₁ often grazes zero, so the plasmon can be many eV wide, and another zero could have counted. Its energy hasn't been tested against measurement."], "structure": {"cell": {"a": 4.333, "c": 10.78}, "sites": [["La", "1a", 0, 0, 0], ["Y", "1b", 0.5, 0.5, 0.471], ["Ag", "2c", 0.5, 0, 0.7279], ["Sb", "1a", 0, 0, 0.5546], ["Sb", "1b", 0.5, 0.5, 0.9016], ["Sb", "2c", 0.5, 0, 0.2425]], "relaxed_in": "r²SCAN+rVV10", "starting_structure": "a calculated one from the Open Quantum Materials Database"}, "values": {"unscreened_plasma_energy_of_free_electrons_eV": 4.35, "least_unscreened_plasma_energy_over_polarisations_eV": 1.41, "polarisation_of_plasmon_and_onset": "across c", "lowest_plasmon_eV": 14.06, "interband_onset_eV": null, "reflectance_percent": {"450 nm": 47, "550 nm": 45, "633 nm": 45, "650 nm": 45}, "permittivity_at_633_nm": {"ε1": 6.4, "ε2": 14}, "dip_in_reflectance": {"wavelength_nm": 600, "reflectance_percent": 45}, "interband_ε2": {"0.5 eV": 27, "0.75 eV": 17, "1 eV": 13, "1.25 eV": 12, "1.5 eV": 16, "2 eV": 14, "3 eV": 17, "5 eV": 7.8}, "colour_CIELAB": {"L*": 73, "a*": 0, "b*": -2, "C*": 2}, "sunlight_absorbed_by_an_opaque_piece_percent": 47, "daylight_through_a_10_nm_film_percent": 28, "width_of_hyperbolic_range_eV": 0.62, "absorption_of_a_small_sphere_in_water_um2_per_um3": {"400 to 700 nm": 13, "700 to 1350 nm": 6.8}, "mean_interband_ε2_from_800_to_2500_nm": 16}, "ground_state": {"method": "r²SCAN+rVV10", "program": "dft", "energy_above_hull_meV_per_atom": 5, "magnetic_order": "none"}, "notes_on_the_results": {"notes": ["The free electrons' plasma energy is 4.35 eV (5.2 across c and 1.4 along c). The plasmon is given for light polarised across c, where the crystal conducts best. That polarisation's ε₁ first rises through zero at 1.78 eV, but with an ε₂ of 13 that is too damped to count as a plasmon. The lowest zero that is sharp, or has little loss, is the plasmon at 14.06 eV.", "Up to 8 eV, the mean ε₂ of the transitions between bands has a local peak of 17 at 3.1 eV. For light polarised across c, the ε₂ of the transitions between bands is already over 1 at 0.3 eV, the lowest energy that is looked at, so no onset is given. A clear window, in which it stays under 1 just above the plasmon, is looked for only where the plasmon lies under 5 eV.", "At 633 nm, depending on the polarisation, it reflects 44% across c and 47% along c, a contrast of 3 points.", "The absorption of a small sphere of it in water has no strong, clear peak between 0.5 and 5 eV, but rises to 68 μm² per μm³ by 5 eV. The sphere's plasmon needs ε₁ near −3.5 and a small ε₂.", "From 0.47 eV to 1.09 eV the crystal is hyperbolic: ε₁ is negative for one polarisation and positive for another, and in both larger in size than ε₂. The loss matters least at 0.72 eV, where ε is −52 + 30i across c and 18 + 9.0i along c. Its lower end is set by the positive ε₁, and just beyond it ε is 12 + 12i along c. Its upper end is set by the negative ε₁, and just beyond it ε is −14 + 14i across c."]}, "run_times": {"this_property": ["r²SCAN+rVV10 single point with independent-particle optics (8 atoms, 294 k-points, 147-point k-mesh for the optics, 135 bands, k·p interpolation between the k-points): 91 s on 4 vCPUs (AMD EPYC)."]}}